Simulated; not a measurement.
{"formula": "In5S5Cl", "space_group": "P2_1/m", "property": "infrared spectrum", "method": {"name": "r²SCAN, from the harmonic vibrations at Γ and the Born charges", "program": "dft", "known_error": "In our tests of r²SCAN on 200 measured infrared and Raman lines of 41 crystals, half of the frequencies were within 1.6% and nine in ten within 7%, soft ones worst, but no intensity was compared with a measurement."}, "notes": ["By symmetry, the optical modes are 22Ag + 11Bg, seen in Raman spectra alone; and 10Au + 20Bu, seen in infrared spectra alone.", "Only a few kinds of bond are examined in naming a mode's motion, so it may also stretch others.", "The lines are at their harmonic, transverse frequencies. Stability away from Γ wasn't calculated. Intensities are areas, averaged over directions and for a mole of the formula as it's written. A relative one has the largest as 100, and is null where symmetry forbids the line. Brackets give the direction of the field that is absorbed. Only the main shares of the kinetic energy are given.", "The remaining notes are on the crystal's structure and ground state.", "The gap in r²SCAN is typically 20 to 30% too narrow, by our tests."], "structure": {"cell": {"a": 8.979, "b": 3.932, "c": 15.253, "beta": 93.8}, "sites": [["In", "2e", 0.0429, 0.25, 0.1445], ["In", "2e", 0.1365, 0.25, 0.5635], ["In", "2e", 0.3665, 0.25, 0.3428], ["In", "2e", 0.6569, 0.25, 0.9457], ["In", "2e", 0.7622, 0.25, 0.2089], ["S", "2e", 0.0344, 0.25, 0.4005], ["S", "2e", 0.1665, 0.25, 1.0008], ["S", "2e", 0.3175, 0.25, 0.6998], ["S", "2e", 0.5348, 0.25, 0.0991], ["S", "2e", 0.791, 0.25, 0.7977], ["Cl", "2e", 0.673, 0.25, 0.4925]], "relaxed_in": "r²SCAN", "starting_structure": "a measured one from the Crystallography Open Database"}, "values": {"infrared_active_lines": 30, "strongest_line_cm-1": 195, "its_intensity_km_per_mol": 808, "total_intensity_km_per_mol": 4452, "highest_polar_longitudinal_frequency_cm-1": 333, "lines": [{"frequency_cm-1": 22, "symmetry": "Bg", "relative_intensity": null, "raman_active": true, "kinetic_energy": "In 100%"}, {"frequency_cm-1": 24, "symmetry": "Au (∥ b)", "relative_intensity": 5, "raman_active": false, "kinetic_energy": "In 95%"}, {"frequency_cm-1": 25, "symmetry": "Ag", "relative_intensity": null, "raman_active": true, "kinetic_energy": "In 92%"}, {"frequency_cm-1": 29, "symmetry": "Bu (⊥ b)", "relative_intensity": 8, "raman_active": false, "kinetic_energy": "In 89%"}, {"frequency_cm-1": 33, "symmetry": "Bu (⊥ b)", "relative_intensity": 0, "raman_active": false, "kinetic_energy": "In 76%, S 17%"}, {"frequency_cm-1": 40, "symmetry": "Au (∥ b)", "relative_intensity": 0, "raman_active": false, "kinetic_energy": "In 78%, S 19%"}, {"frequency_cm-1": 47, "symmetry": "Ag", "relative_intensity": null, "raman_active": true, "kinetic_energy": "In 93%"}, {"frequency_cm-1": 51, "symmetry": "Bg", "relative_intensity": null, "raman_active": true, "kinetic_energy": "In 85%, S 15%"}, {"frequency_cm-1": 54, "symmetry": "Bg", "relative_intensity": null, "raman_active": true, "kinetic_energy": "In 86%"}, {"frequency_cm-1": 55, "symmetry": "Bu (⊥ b)", "relative_intensity": 8, "raman_active": false, "kinetic_energy": "In 77%, S 16%"}, {"frequency_cm-1": 56, "symmetry": "Ag", "relative_intensity": null, "raman_active": true, "kinetic_energy": "In 81%, S 17%"}, {"frequency_cm-1": 58, "symmetry": "Au (∥ b)", "relative_intensity": 2, "raman_active": false, "kinetic_energy": "In 87%"}, {"frequency_cm-1": 60, "symmetry": "Ag", "relative_intensity": null, "raman_active": true, "kinetic_energy": "In 87%"}, {"frequency_cm-1": 61, "symmetry": "Bu (⊥ b)", "relative_intensity": 7, "raman_active": false, "kinetic_energy": "In 84%"}, {"frequency_cm-1": 69, "symmetry": "Ag", "relative_intensity": null, "raman_active": true, "kinetic_energy": "In 89%"}, {"frequency_cm-1": 72, "symmetry": "Au (∥ b)", "relative_intensity": 0, "raman_active": false, "kinetic_energy": "In 87%"}, {"frequency_cm-1": 73, "symmetry": "Bu (⊥ b)", "relative_intensity": 2, "raman_active": false, "kinetic_energy": "In 77%, S 20%"}, {"frequency_cm-1": 75, "symmetry": "Bg", "relative_intensity": null, "raman_active": true, "kinetic_energy": "In 88%"}, {"frequency_cm-1": 78, "symmetry": "Ag", "relative_intensity": null, "raman_active": true, "kinetic_energy": "In 80%"}, {"frequency_cm-1": 81, "symmetry": "Bg", "relative_intensity": null, "raman_active": true, "kinetic_energy": "In 88%"}, {"frequency_cm-1": 96, "symmetry": "Bu (⊥ b)", "relative_intensity": 2, "raman_active": false, "kinetic_energy": "In 73%, S 26%"}, {"frequency_cm-1": 97, "symmetry": "Ag", "relative_intensity": null, "raman_active": true, "kinetic_energy": "In 81%"}, {"frequency_cm-1": 104, "symmetry": "Au (∥ b)", "relative_intensity": 29, "raman_active": false, "kinetic_energy": "Cl 89%"}, {"frequency_cm-1": 112, "symmetry": "Bg", "relative_intensity": null, "raman_active": true, "kinetic_energy": "Cl 95%"}, {"frequency_cm-1": 119, "symmetry": "Ag", "relative_intensity": null, "raman_active": true, "kinetic_energy": "Cl 73%, In 23%"}, {"frequency_cm-1": 122, "symmetry": "Ag", "relative_intensity": null, "raman_active": true, "kinetic_energy": "In 62%, S 27%"}, {"frequency_cm-1": 126, "symmetry": "Bu (⊥ b)", "relative_intensity": 31, "raman_active": false, "kinetic_energy": "Cl 55%, In 38%"}, {"frequency_cm-1": 130, "symmetry": "Bu (⊥ b)", "relative_intensity": 6, "raman_active": false, "kinetic_energy": "In 58%, Cl 28%"}, {"frequency_cm-1": 148, "symmetry": "Ag", "relative_intensity": null, "raman_active": true, "kinetic_energy": "In 82%, S 16%"}, {"frequency_cm-1": 148, "symmetry": "Bu (⊥ b)", "relative_intensity": 13, "raman_active": false, "kinetic_energy": "Cl 67%, In 26%"}, {"frequency_cm-1": 165, "symmetry": "Ag", "relative_intensity": null, "raman_active": true, "kinetic_energy": "In 53%, S 33%"}, {"frequency_cm-1": 170, "symmetry": "Bu (⊥ b)", "relative_intensity": 2, "raman_active": false, "kinetic_energy": "In 70%, S 27%"}, {"frequency_cm-1": 173, "symmetry": "Ag", "relative_intensity": null, "raman_active": true, "kinetic_energy": "Cl 51%, In 31%, S 19%"}, {"frequency_cm-1": 179, "symmetry": "Au (∥ b)", "relative_intensity": 7, "raman_active": false, "kinetic_energy": "S 98%", "motion": "stretches In–S"}, {"frequency_cm-1": 190, "symmetry": "Ag", "relative_intensity": null, "raman_active": true, "kinetic_energy": "S 83%", "motion": "stretches In–S"}, {"frequency_cm-1": 191, "symmetry": "Bu (⊥ b)", "relative_intensity": 53, "raman_active": false, "kinetic_energy": "S 73%, In 27%", "motion": "stretches In–S"}, {"frequency_cm-1": 192, "symmetry": "Bg", "relative_intensity": null, "raman_active": true, "kinetic_energy": "S 99%", "motion": "stretches In–S"}, {"frequency_cm-1": 195, "symmetry": "Au (∥ b)", "relative_intensity": 100, "raman_active": false, "kinetic_energy": "S 73%, In 27%", "motion": "stretches In–S"}, {"frequency_cm-1": 211, "symmetry": "Bu (⊥ b)", "relative_intensity": 50, "raman_active": false, "kinetic_energy": "S 82%, In 17%", "motion": "stretches In–S"}, {"frequency_cm-1": 221, "symmetry": "Bu (⊥ b)", "relative_intensity": 49, "raman_active": false, "kinetic_energy": "S 78%, In 21%", "motion": "stretches In–S"}, {"frequency_cm-1": 223, "symmetry": "Bg", "relative_intensity": null, "raman_active": true, "kinetic_energy": "S 84%, In 16%", "motion": "stretches In–S"}, {"frequency_cm-1": 223, "symmetry": "Ag", "relative_intensity": null, "raman_active": true, "kinetic_energy": "S 67%, In 24%", "motion": "stretches In–S"}, {"frequency_cm-1": 230, "symmetry": "Au (∥ b)", "relative_intensity": 32, "raman_active": false, "kinetic_energy": "S 83%, In 16%", "motion": "stretches In–S"}, {"frequency_cm-1": 235, "symmetry": "Ag", "relative_intensity": null, "raman_active": true, "kinetic_energy": "S 84%", "motion": "stretches In–S"}, {"frequency_cm-1": 237, "symmetry": "Au (∥ b)", "relative_intensity": 8, "raman_active": false, "kinetic_energy": "S 91%", "motion": "stretches In–S"}, {"frequency_cm-1": 239, "symmetry": "Bu (⊥ b)", "relative_intensity": 49, "raman_active": false, "kinetic_energy": "S 75%, In 25%", "motion": "stretches In–S"}, {"frequency_cm-1": 242, "symmetry": "Ag", "relative_intensity": null, "raman_active": true, "kinetic_energy": "S 75%, In 25%", "motion": "stretches In–S"}, {"frequency_cm-1": 242, "symmetry": "Bg", "relative_intensity": null, "raman_active": true, "kinetic_energy": "S 90%", "motion": "stretches In–S"}, {"frequency_cm-1": 247, "symmetry": "Bu (⊥ b)", "relative_intensity": 18, "raman_active": false, "kinetic_energy": "S 85%", "motion": "stretches In–S"}, {"frequency_cm-1": 253, "symmetry": "Bg", "relative_intensity": null, "raman_active": true, "kinetic_energy": "S 88%", "motion": "stretches In–S"}, {"frequency_cm-1": 255, "symmetry": "Ag", "relative_intensity": null, "raman_active": true, "kinetic_energy": "S 86%", "motion": "stretches In–S"}, {"frequency_cm-1": 263, "symmetry": "Au (∥ b)", "relative_intensity": 24, "raman_active": false, "kinetic_energy": "S 86%", "motion": "stretches In–S"}, {"frequency_cm-1": 263, "symmetry": "Bu (⊥ b)", "relative_intensity": 7, "raman_active": false, "kinetic_energy": "S 75%, In 20%", "motion": "stretches In–S"}, {"frequency_cm-1": 265, "symmetry": "Bg", "relative_intensity": null, "raman_active": true, "kinetic_energy": "S 87%", "motion": "stretches In–S"}, {"frequency_cm-1": 269, "symmetry": "Ag", "relative_intensity": null, "raman_active": true, "kinetic_energy": "S 81%, In 18%", "motion": "stretches In–S"}, {"frequency_cm-1": 278, "symmetry": "Bu (⊥ b)", "relative_intensity": 4, "raman_active": false, "kinetic_energy": "S 73%, In 25%", "motion": "stretches In–S"}, {"frequency_cm-1": 287, "symmetry": "Ag", "relative_intensity": null, "raman_active": true, "kinetic_energy": "S 90%", "motion": "stretches In–S"}, {"frequency_cm-1": 287, "symmetry": "Bu (⊥ b)", "relative_intensity": 21, "raman_active": false, "kinetic_energy": "S 89%", "motion": "stretches In–S"}, {"frequency_cm-1": 295, "symmetry": "Ag", "relative_intensity": null, "raman_active": true, "kinetic_energy": "S 87%", "motion": "stretches In–S"}, {"frequency_cm-1": 296, "symmetry": "Bu (⊥ b)", "relative_intensity": 8, "raman_active": false, "kinetic_energy": "S 93%", "motion": "stretches In–S"}, {"frequency_cm-1": 306, "symmetry": "Ag", "relative_intensity": null, "raman_active": true, "kinetic_energy": "S 82%, In 17%", "motion": "stretches In–S"}, {"frequency_cm-1": 328, "symmetry": "Bu (⊥ b)", "relative_intensity": 6, "raman_active": false, "kinetic_energy": "S 83%, In 17%", "motion": "stretches In–S"}, {"frequency_cm-1": 334, "symmetry": "Ag", "relative_intensity": null, "raman_active": true, "kinetic_energy": "S 94%", "motion": "stretches In–S"}]}, "ground_state": {"method": "r²SCAN", "program": "dft", "energy_above_hull_meV_per_atom": 7, "magnetic_order": "none"}, "notes_on_the_results": {"notes": ["The Born charges, as means over directions and each element's atoms, are 2.91 for In, −2.51 for S and −2.02 for Cl. A line's dipole needn't follow from the mean Born charges, since their principal values run from 2.05 to 4.11 for In, from −3.47 to −2.05 for S and from −2.38 to −1.59 for Cl."]}, "run_times": {"this_property": ["r²SCAN DFPT Γ-point phonons, permittivity and Born charges with their ground state (22 atoms, 30 k-points, further k-points of its own for the field's response): 2.5 min on 16 vCPUs (Intel Xeon).", "r²SCAN DFPT Γ-point phonons with their ground state (22 atoms, 120 k-points): 5.2 min on 16 vCPUs (Intel Xeon).", "Together these used 2.0 vCPU-hours."]}}